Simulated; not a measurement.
{"formula": "LaSc3Se6", "space_group": "P2_1/m", "property": "effective masses", "method": {"name": "r²SCAN without spin–orbit coupling or phonons, as the bare bands' conductivity masses, averaged over each edge's carriers at 300 K", "program": "The DFT code and BoltzTraP2 26.3.1", "known_error": "In our tests against HSE06 with spin–orbit coupling, r²SCAN's mean masses were 8% off for the electrons of 12 semiconductors and 13% off for the holes of nine, which were mostly too light."}, "notes": ["A carrier's mass is the harmonic mean over directions.", "The distance to the next band is the least at one k-point, among the states within 0.1 eV of the edge."], "structure": {"cell": {"a": 11.262, "b": 3.996, "c": 11.454, "beta": 109.63}, "sites": [["La", "2e", 0.0533, 0.25, 0.2013], ["Sc", "2e", 0.1601, 0.25, 0.5905], ["Sc", "2e", 0.4478, 0.25, 0.3374], ["Sc", "2e", 0.6788, 0.25, 0.9974], ["Se", "2e", 0.1268, 0.25, 0.9662], ["Se", "2e", 0.3892, 0.25, 0.5555], ["Se", "2e", 0.4769, 0.25, 0.1132], ["Se", "2e", 0.7226, 0.25, 0.7661], ["Se", "2e", 0.7948, 0.25, 0.2508], ["Se", "2e", 0.9183, 0.25, 0.5851]], "relaxed_in": "r²SCAN", "starting_structure": "a calculated one from the Alexandria database"}, "values": {"electron_mass_mₑ": 0.85, "electron_masses_by_direction_mₑ": {"along b": 0.48, "along [101]": 1.1, "along [10−1]": 1.9}, "electron_density_of_states_mass_mₑ": 1.0, "effective_density_of_conduction_states_at_300_K_per_cm3": 2.6e+19, "conduction_bottom_at": "Γ", "distance_to_the_next_conduction_band_eV": 0.41, "hole_mass_mₑ": 0.49, "hole_masses_by_direction_mₑ": {"at 5° from [10−1]": 0.25, "along b": 0.84, "at 6° from [101]": 1.1}, "hole_density_of_states_mass_mₑ": 0.6, "effective_density_of_valence_states_at_300_K_per_cm3": 1.2e+19, "valence_top_at": "Γ", "distance_to_the_next_valence_band_eV": 0.38}, "ground_state": {"method": "r²SCAN", "program": "dft", "energy_above_hull_meV_per_atom": 36, "magnetic_order": "none"}, "notes_on_the_results": {"notes": ["The remaining notes are on the crystal's structure and ground state.", "At its size, the gap in r²SCAN is typically 20 to 40% too narrow, by our tests, and can be under half the real one."]}, "run_times": {"this_property": ["r²SCAN single point with band energies, 6 runs (20 atoms, 48 k-points): from 18 s (bands at 39 k-points) to 55 s (bands at 320 k-points) on 16 vCPUs (AMD EPYC), summing to 3.8 min.", "BoltzTraP2, band interpolation and Boltzmann transport (20 atoms, 4 bands, 622 irreducible k-points): 15 s on 4 vCPUs (AMD EPYC).", "Together these used 62 vCPU-minutes."]}}